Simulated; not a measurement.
{"formula": "TaSeO5", "space_group": "P1", "property": "elastic stiffness", "method": {"name": "r²SCAN, from the stresses under strains of about 1% with the atoms relaxed, at 0 K", "program": "dft", "known_error": "In our tests of r²SCAN on semiconductors and insulators without moments, the bulk modulus was typically 6% from the measured one (167 crystals), and the shear modulus 4%, mostly too high (57)."}, "notes": ["The constants are the independent ones, in Voigt's notation, with x along a and y in the plane of a and b.", "The first three moduli are a polycrystal's, as Hill's means of Reuss's and Voigt's bounds, and they give the sound speeds and the Debye temperature. The hydrostatic bulk modulus is a single crystal's, in the limit of zero pressure. The minimum conductivity is Cahill's estimate of what vibrations alone would carry in the same solid fully disordered, at high temperature, and isn't the crystal's.", "An elastically stable crystal can still have unstable vibrations.", "The values leave out spin–orbit coupling.", "The remaining notes are on the crystal's structure and ground state.", "In a wide-gap oxide of Ti, V, Nb, Ta, Mo or W, the gap in r²SCAN is typically 0 to 15% below the measured edge of absorption, by our tests."], "caution": "Some of these results are doubtful; see the notes after them.", "values": {"bulk_modulus_GPa": 37.9, "shear_modulus_GPa": 20.6, "young_modulus_GPa": 52.3, "poisson_ratio": 0.27, "elastically_stable": true, "elastic_constants_GPa": {"C11": 62.1, "C12": 22.6, "C13": 10.9, "C22": 92.6, "C23": 37.4, "C33": 102, "C44": 70.7, "C55": 15.1, "C66": 9.1, "C14": -6.3, "C15": -3.6, "C16": 3.8, "C24": -20.1, "C25": -7.2, "C26": 17.7, "C34": 25.6, "C35": 10.5, "C36": 4.6, "C45": 10.7, "C46": -5.0, "C56": -6.6}, "density_g_per_cm3": 5.21, "hydrostatic_bulk_modulus_GPa": 31.5, "bulk_modulus_bounds_GPa": [31.5, 44.2], "shear_modulus_bounds_GPa": [9.9, 31.3], "universal_anisotropy_index": 11, "bulk_over_shear_modulus": 1.84, "young_moduli_along_x_y_z_GPa": [55.7, 41.4, 62.9], "linear_compressibilities_along_x_y_z_per_TPa": [12.2, 12.2, 7.4], "longitudinal_sound_speed_km_per_s": 3.54, "transverse_sound_speed_km_per_s": 1.99, "mean_sound_speed_km_per_s": 2.21, "debye_temperature_K": 264, "minimum_lattice_thermal_conductivity_W_per_m_K": 0.67}, "structure": {"cell": {"a": 5.283, "b": 6.853, "c": 7.199, "alpha": 104.32, "beta": 111.78, "gamma": 104.52}, "sites": [["Ta", "1a", 0, 0, 0], ["Ta", "1a", 0.4033, 0.5065, 0.5097], ["Se", "1a", 0.4036, 0.1203, 0.7352], ["Se", "1a", 0.5758, 0.8408, 0.2468], ["O", "1a", 0.1109, 0.5727, 0.5155], ["O", "1a", 0.2239, 0.1607, 0.8874], ["O", "1a", 0.229, 0.2152, 0.2868], ["O", "1a", 0.272, 0.833, 0.0527], ["O", "1a", 0.5104, 0.3721, 0.7348], ["O", "1a", 0.4649, 0.6073, 0.276], ["O", "1a", 0.7304, 0.053, 0.4652], ["O", "1a", 0.7217, 0.1501, 0.9455], ["O", "1a", 0.7427, 0.7656, 0.7288], ["O", "1a", 0.789, 0.8129, 0.1313]], "relaxed_in": "r²SCAN", "starting_structure": "a calculated one from the Alexandria database"}, "ground_state": {"method": "r²SCAN", "program": "dft", "energy_above_hull_meV_per_atom": 88, "magnetic_order": "none"}, "notes_on_the_results": {"notes": ["The crystal is so anisotropic that its polycrystal's moduli are only a rough guide."]}, "run_times": {"this_property": ["r²SCAN relaxation in a fixed cell for the elastic constants, 13 runs (14 atoms, 96 k-points): from 19 s (4 steps) to 41 s (9 steps) on 16 vCPUs (AMD EPYC), summing to 7.3 min."]}}